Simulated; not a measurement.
{"formula": "Sr3Ti2VO9", "space_group": "C2/m", "property": "electric field gradients and quadrupole couplings", "method": {"name": "r²SCAN+U (U = 1.4 eV on Ti and 1 eV on V)", "program": "dft", "known_error": "In our tests on 74 crystals, none a known magnet or with a U, 83 quadrupole couplings lay typically 10% from the measured ones, but small ones can be far off, and in four salts with nearly degenerate d orbitals Fe's Mössbauer splittings were mostly 1.6 to 3 times too large."}, "notes": ["The gradients are for atoms at rest. Vzz is the tensor's principal value of largest size. A coupling is the size of eQVzz/h, for the isotope's tabulated quadrupole moment Q (Stone, IAEA, INDC(NDS)-0833, 2021). A site's number counts its element's sites in the structure's order.", "The gradients are those of the magnetic state, whose order, uneven filling of the orbitals or slight distortion can give a site a gradient or an asymmetry that the structure's symmetry forbids. Where it makes a site's atoms differ, the largest is given. An NQR line leaves out the hyperfine field of that order, which would split it.", "The remaining notes are on the crystal's structure and ground state.", "r²SCAN+U can choose the wrong magnetic order, or give one to a crystal that really has none.", "A U can give moments to a compound with one d electron that really has none, as it does the metal SrVO₃, and VO₂, whose ions really pair.", "With a U, an order of the d orbitals can distort a crystal far more than it really does."], "caution": "The crystal's structure or ground state is in some doubt; see the notes after the results.", "structure": {"cell": {"a": 9.503, "b": 5.532, "c": 6.745, "beta": 90.78}, "sites": [["Sr", "2a", 0, 0, 0], ["Sr", "4i", 0.3334, 0, 0.334], ["Ti", "4i", 0.3347, 0, 0.8319], ["V", "2c", 0, 0, 0.5], ["O", "2b", 0, 0.5, 0], ["O", "4e", 0.25, 0.25, 0], ["O", "4i", 0.1558, 0, 0.6672], ["O", "8j", 0.089, 0.2518, 0.3361]], "relaxed_in": "r²SCAN+U (U = 1.4 eV on Ti and 1 eV on V)", "starting_structure": "a calculated one from the Alexandria database"}, "values": {"sites": {"Sr1": {"Vzz_1e21_V_per_m2": -1.16, "asymmetry": 0.53, "isotope": "87Sr", "quadrupole_coupling_size_MHz": 8.55, "highest_NQR_line_MHz": 1.39}, "Sr2": {"Vzz_1e21_V_per_m2": -1.28, "asymmetry": 0.63, "isotope": "87Sr", "quadrupole_coupling_size_MHz": 9.42, "highest_NQR_line_MHz": 1.52}, "Ti": {"Vzz_1e21_V_per_m2": 2.05, "asymmetry": 0.03, "isotope": "49Ti", "quadrupole_coupling_size_MHz": 12.2, "highest_NQR_line_MHz": 2.62}, "V": {"Vzz_1e21_V_per_m2": 3.41, "asymmetry": 0.02, "Vzz_axis": "towards a neighbouring O", "isotope": "51V", "quadrupole_coupling_size_MHz": 4.28, "highest_NQR_line_MHz": 0.918}, "O1": {"Vzz_1e21_V_per_m2": 2.25, "asymmetry": 0.01, "isotope": "17O", "quadrupole_coupling_size_MHz": 1.39, "highest_NQR_line_MHz": 0.418}, "O2": {"Vzz_1e21_V_per_m2": 2.15, "asymmetry": 0.43, "isotope": "17O", "quadrupole_coupling_size_MHz": 1.33, "highest_NQR_line_MHz": 0.385}, "O3": {"Vzz_1e21_V_per_m2": 2.02, "asymmetry": 0.05, "isotope": "17O", "quadrupole_coupling_size_MHz": 1.25, "highest_NQR_line_MHz": 0.374}, "O4": {"Vzz_1e21_V_per_m2": 3.44, "asymmetry": 0.55, "isotope": "17O", "quadrupole_coupling_size_MHz": 2.13, "highest_NQR_line_MHz": 0.607}}}, "ground_state": {"method": "r²SCAN+U", "program": "dft", "energy_above_hull_meV_per_atom": 3, "magnetic_order": "antiferromagnetic"}, "notes_on_the_results": {"notes": ["By Löwdin's projections, V's d orbitals hold 3.16 electrons, and dxy + dx²−y² − (dxz + dyz)/2 − dz² is +0.58, with z along the axis of Vzz. These counts move charge from anions to cations, so they compare only between sites with like neighbours, and to about 0.03 electron. A positive imbalance makes Vzz more positive, but uneven p orbitals, which aren't counted, often outweigh it.", "The remaining notes are on the crystal's structure and ground state.", "The crystal's relaxation began in space group P-3m1 with 15 atoms in the primitive cell, and didn't keep that symmetry.", "The electrons with a U may settle in several states, and this is the lowest that a search found in this cell."]}, "run_times": {"this_property": ["r²SCAN+U single point with electric field gradients (30 atoms, 128 k-points, spin-polarised): 44 s on 16 vCPUs (AMD EPYC).", "r²SCAN+U single point (30 atoms, 128 k-points, spin-polarised): 60 s on 16 vCPUs (AMD EPYC).", "Together these used 28 vCPU-minutes."]}}